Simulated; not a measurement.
{"formula": "YMg10Ag2", "space_group": "Fmmm", "property": "optical response and colour of a metal", "method": {"name": "r²SCAN", "program": "dft", "known_error": "In our tests on 21 metals, its reflectance near 633 nm missed the measured one by 4 percentage points in the median, but by 19 to 28 in copper, TiN and AuAl₂, and in an earlier test by 38 in VN."}, "notes": ["The spectrum is that of independent particles, without local fields or spin–orbit coupling. The free electrons' damping isn't calculated, but taken as 0.1 eV. The transitions between bands are smeared by 0.1 eV, and their lifetimes, which would smooth peaks and dips, are left out.", "A reflectance is a flat surface's at normal incidence, and the colour is that of its mirror reflection in daylight. They and ε are means over polarisations. The film is free-standing and has that mean ε, and the sunlight is AM1.5G. The sphere is far smaller than the wavelength, and a value for a range is a mean over photon energy. The dip is the lowest clear local minimum from 390 to 750 nm, and its place is only rough.", "The lowest plasmon is taken as the first energy at which ε₁ rises through zero with an ε₂ under 2, or under 5 if that zero is sharp. The strongest peak of energy loss can lie far higher. Over 8 eV ε₁ often grazes zero, so the plasmon can be many eV wide, and another zero could have counted. Its energy hasn't been tested against measurement."], "values": {"unscreened_plasma_energy_of_free_electrons_eV": 4.83, "least_unscreened_plasma_energy_over_polarisations_eV": 4.53, "polarisation_of_plasmon_and_onset": "along a", "lowest_plasmon_eV": 10.41, "interband_onset_eV": null, "reflectance_percent": {"450 nm": 75, "550 nm": 71, "633 nm": 69, "650 nm": 69}, "permittivity_at_633_nm": {"ε1": -13, "ε2": 22}, "dip_in_reflectance": {"wavelength_nm": 650, "reflectance_percent": 69}, "interband_ε2": {"0.5 eV": 119, "0.75 eV": 65, "1 eV": 38, "1.25 eV": 25, "1.5 eV": 25, "2 eV": 21, "3 eV": 7.3, "5 eV": 1.8}, "plasmonic_quality_−ε1/ε2_at_633_nm": 0.62, "colour_CIELAB": {"L*": 88, "a*": 0, "b*": -3, "C*": 3}, "sunlight_absorbed_by_an_opaque_piece_percent": 25, "daylight_through_a_10_nm_film_percent": 20, "width_of_hyperbolic_range_eV": 0.0, "absorption_of_a_small_sphere_in_water_um2_per_um3": {"400 to 700 nm": 12, "700 to 1350 nm": 3.8}, "mean_interband_ε2_from_800_to_2500_nm": 47}, "structure": {"cell": {"a": 5.731, "b": 14.164, "c": 14.131}, "sites": [["Y", "4a", 0, 0, 0], ["Mg", "8d", 0.25, 0, 0.25], ["Mg", "16m", 0, 0.11, 0.3975], ["Mg", "16m", 0, 0.1793, 0.1667], ["Ag", "8e", 0.25, 0.25, 0]], "relaxed_in": "r²SCAN", "starting_structure": "a calculated one from the Alexandria database"}, "ground_state": {"method": "r²SCAN", "program": "dft", "energy_above_hull_meV_per_atom": 19, "magnetic_order": "none"}, "notes_on_the_results": {"notes": ["The free electrons' plasma energy is 4.83 eV (5.2 along a, 4.5 along b and 4.8 along c). The plasmon is given for light polarised along a, where the crystal conducts best. With the transitions between bands, the lowest plasmon lies at 10.41 eV, where that polarisation's ε₁ rises through zero and ε₂, with the free electrons' part, is 0.37.", "For light polarised along a, the ε₂ of the transitions between bands is already over 1 at 0.3 eV, the lowest energy that is looked at, so no onset is given. A clear window, in which it stays under 1 just above the plasmon, is looked for only where the plasmon lies under 5 eV.", "At 633 nm, depending on the polarisation, it reflects 68% along a, 71% along b and 68% along c, a contrast of 3 points.", "The absorption of a small sphere of it in water has no strong, clear peak between 0.5 and 5 eV, but rises to 288 μm² per μm³ by 5 eV. The sphere's plasmon needs ε₁ near −3.5 and a small ε₂."]}, "run_times": {"this_property": ["r²SCAN single point with independent-particle optics (13 atoms, 256 k-points, 128-point k-mesh for the optics, 164 bands, k·p interpolation between the k-points): 2.2 min on 4 vCPUs (AMD EPYC)."]}}